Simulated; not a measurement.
{"material": "amorphous Si₁₅Se₈₅", "nominal_atomic_percent": {"Se": 85.0, "Si": 15.0}, "how_its_cells_were_made": "A learned potential (a NEP) cooled 6 melts of about 100 atoms (starting temperature 1200 K) at 0.7 K/ps, under 0.3 GPa, and another, PET-MAD, annealed them. VASP, in r²SCAN+rVV10 without spin, then relaxed each glass's atoms and volume at 0 K. The melts were cooled under a load, which was chosen to bring six trial glasses near their measured densities. So fast a quench leaves more disorder than a real glass has, and the composition may really crystallise or unmix.", "cell": "Number 3 of 6. One cell's values scatter about the glass's.", "atoms_in_the_cell": {"Se": 85, "Si": 15}, "structure": {"method": "A learned potential's quench, last relaxed in r²SCAN+rVV10 by our DFT code.", "cubic_cell_side_angstrom": 14.502, "positions_angstrom": {"Se": [[6.98, 6.75, 5.57], [9.24, 0.1, 10.05], [9.05, 5.56, 10.78], [4.33, 4.72, 3.19], [13.36, 8.4, 2.83], [11.29, 13.88, 2.45], [1.55, 1.5, 9.29], [10.21, 5.16, 6.05], [5.14, 5.28, 11.19], [7.63, 8.52, 12.69], [3.27, 8.66, 9.0], [5.96, 14.26, 7.28], [5.4, 14.45, 14.21], [14.4, 2.5, 5.43], [10.91, 0.62, 13.09], [5.94, 10.63, 6.34], [12.85, 2.92, 14.28], [0.73, 12.47, 9.88], [4.33, 12.22, 11.23], [5.5, 5.4, 6.82], [2.47, 9.65, 7.04], [7.53, 4.58, 14.27], [3.39, 8.49, 5.24], [12.08, 5.72, 4.81], [6.75, 2.31, 2.45], [14.17, 11.52, 6.57], [3.65, 2.44, 9.05], [11.78, 11.18, 9.37], [9.4, 8.55, 3.57], [1.48, 10.63, 3.17], [14.19, 0.33, 4.53], [9.03, 12.61, 7.16], [4.67, 8.41, 2.21], [6.98, 4.08, 8.13], [13.34, 10.02, 14.31], [9.49, 13.52, 12.14], [11.66, 2.81, 3.15], [1.96, 8.64, 12.3], [10.7, 6.46, 14.25], [8.35, 8.23, 1.49], [2.94, 7.42, 0.97], [6.95, 10.66, 13.42], [6.59, 7.77, 9.17], [8.32, 8.74, 10.46], [12.67, 0.31, 11.52], [5.03, 1.42, 10.67], [5.5, 1.64, 5.92], [11.72, 9.53, 1.38], [9.75, 4.45, 0.48], [2.22, 2.79, 5.4], [9.43, 9.14, 7.17], [0.93, 4.46, 2.2], [14.09, 3.34, 12.33], [6.5, 6.89, 1.85], [14.02, 12.26, 0.36], [9.18, 3.17, 10.56], [13.75, 7.97, 7.93], [1.43, 7.58, 10.05], [13.94, 7.03, 12.71], [2.09, 0.26, 13.16], [4.32, 8.39, 12.33], [9.05, 1.26, 5.15], [1.59, 5.55, 8.18], [1.95, 13.82, 8.4], [3.93, 3.5, 13.89], [6.58, 13.27, 3.71], [1.6, 7.02, 4.58], [3.32, 12.05, 3.09], [12.04, 11.45, 5.53], [12.47, 8.1, 4.94], [14.28, 1.37, 0.94], [7.43, 2.68, 12.82], [3.32, 11.32, 14.42], [14.16, 12.05, 2.66], [11.05, 2.93, 8.92], [3.2, 12.99, 5.29], [9.02, 10.86, 3.93], [11.84, 6.23, 12.17], [12.57, 6.27, 8.7], [0.98, 5.11, 12.8], [14.25, 4.43, 8.74], [8.53, 1.1, 1.46], [12.62, 0.06, 7.86], [8.35, 5.16, 4.56], [3.06, 1.18, 2.27]], "Si": [[3.75, 13.21, 13.2], [13.41, 12.5, 8.47], [12.94, 0.97, 2.73], [10.07, 1.17, 3.14], [8.22, 10.78, 6.1], [6.99, 5.6, 9.83], [3.61, 1.33, 0.03], [5.33, 3.19, 12.07], [6.95, 0.97, 4.29], [10.7, 11.06, 7.37], [4.74, 10.57, 12.79], [2.59, 3.23, 3.16], [5.42, 12.76, 5.63], [11.42, 0.81, 9.66], [2.5, 6.05, 2.75]]}}, "density": {"method": "The volume that VASP's r²SCAN+rVV10 gave after the learned potential's quench.", "known_error": "It was about 4% under the measured density in 32 chalcogenide glasses and films.", "g_per_cm3": 3.88}, "thermal_conductivity": {"method": "Calculated by the harmonic theory of Allen and Feldman, in r²SCAN+rVV10 without spin, by our plane-wave PAW DFT code. That relaxed the cell's atoms again at its volume, to 0.003 eV/Å, and found its force constants by perturbation theory, at 300 eV and Γ. They were interpolated to 4×4×4 wavevectors, with the long-ranged forces of the Born charges. A mode's diffusivity sums its couplings to the others by the heat flux, and we gave that sum's delta function a Gaussian's standard deviation of 0.39 meV, which is four spacings of the lower half of the modes. The modes have Bose–Einstein statistics, and the structure is frozen at every temperature. Anharmonicity, the long free paths of sound waves, any electrons' heat and a film's interfaces are left out.", "known_error": "It usually reads low, and it failed its check on changes. For about 35 chalcogenide glasses and films at room temperature, it gave a median of about 0.75 of the measured value, and 0.6 to 1.15 for eight in ten. Most bulk selenides read about 0.7, as did Ge₂Sb₂Te₅, the best-measured film, while one laboratory's films and two Te-rich glasses mostly read high. It followed the changes among bulk Ge–Ga–Se glasses, but among like tellurides it did worse than assuming none. Other temperatures are unchecked, and many such glasses soften or crystallise below 600 K.", "at_300_k_w_per_m_k": 0.13, "along_x_y_and_z_at_300_k_w_per_m_k": [0.153, 0.131, 0.107], "by_temperature_w_per_m_k": {"100 K": 0.119, "150 K": 0.125, "200 K": 0.127, "250 K": 0.129, "300 K": 0.13, "400 K": 0.131, "500 K": 0.132, "600 K": 0.132}}, "dielectric_response": {"method": "Perturbation theory in r²SCAN+rVV10 by our DFT code, on one shifted k-point, with the ions' part from the harmonic modes at Γ. One soft mode can dominate that part in a cell.", "known_error": "These weren't checked against measurements, and defect levels in a quenched cell's gap can inflate them. In 99 chalcogenide cells the electronic constant was a median 6% above that of a method in VASP, and the static one 9%.", "electronic_dielectric_constant": 6.31, "static_dielectric_constant": 7.74, "mean_born_charges_e": {"Se": -0.41, "Si": 2.33}}, "run_times": ["r²SCAN+rVV10 relaxation, perturbation theory with a field and Allen–Feldman sums in our DFT code (100 atoms): 1,480 s on 16 vCPUs (AMD EPYC)."]}